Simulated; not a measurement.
{"formula": "NiPd2Cu3", "space_group": "P4/mmm", "property": "altermagnetism and spin splitting", "method": {"name": "r²SCAN", "program": "dft", "known_error": "Its classing of a given order agreed with a second analysis for all 137 antiferromagnets in our tests, so it is as sure as the calculated order and structure."}, "notes": ["In the calculated order, spins are parallel out to 8.27 Å, and opposed in 1/3 of the Ni–Ni pairs at 8.77 Å and in half at 9.25 Å. The real crystal's pattern can be another.", "The remaining notes are on the crystal's structure and ground state.", "r²SCAN can give a metal moments that are too large, or that the real one lacks, and can choose the wrong order."], "caution": "The crystal's structure or ground state is in some doubt; see the notes after the results.", "structure": {"cell": {"a": 2.923, "c": 8.776}, "sites": [["Ni", "1a", 0, 0, 0], ["Pd", "2g", 0, 0, 0.3233], ["Cu", "1d", 0.5, 0.5, 0.5], ["Cu", "2h", 0.5, 0.5, 0.1476]], "relaxed_in": "r²SCAN", "starting_structure": "a calculated one from the Alexandria database"}, "values": {"is_altermagnet": false, "largest_spin_moment_within_a_sphere_μB": 0.59}, "ground_state": {"method": "r²SCAN", "program": "dft", "energy_above_hull_meV_per_atom": 57, "magnetic_order": "antiferromagnetic", "kind_of_order_is_decided_in_this_method": false}, "notes_on_the_results": {"notes": ["It isn't an altermagnet, since a translation takes one spin's atoms to the other's, which makes the two spins' bands the same at every k-point. None of the orders that were searched is one.", "The remaining notes are on the crystal's structure and ground state.", "The magnetic order is undecided, since the lowest states are too close to rank with confidence."]}}